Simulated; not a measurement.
{"material": "amorphous SiO₂", "defect": "interstitial Ni", "method": "These results are calculated by density functional theory, in the hybrid HSE06 unless a key names another functional. The film is modelled by 6 periodic cells, with no surface, which were chosen from 12 for a low energy, a wide gap and few dangling bonds. First the learned potential PET-MAD-S 1.6 quenched them from the melt at about 80 K/ps, with springs to keep hot anions from pairing. r²SCAN then aged each by keeping whichever of over 100 local disturbances lowered it, and r²SCAN+rVV10 relaxed it to zero stress. Plain r²SCAN then relaxed its atoms once more. Each site is a random hollow of a cell. The film only relaxes about the defect, and isn't melted or annealed with it, so an impurity that was there during growth may be bonded otherwise. The search can move the defect by a bond or more, and to another place at each charge. Our plane-wave PAW DFT code relaxed each charge at fixed volume and spin, first in r²SCAN (500 eV) from distorted starts and from the neighbouring charges' structures, and then in HSE06 (450 eV) from the best of those, at the k-point (¼, ¼, ¼), with Γ too for the band edges. Spin–orbit coupling and zero-point motion are left out. Charged cells have Kumagai and Oba's correction, and vertical levels that of Gake et al., both in our own code, with the film's dielectric constants from perturbation theory in r²SCAN, at Γ in one to three of its cells. A carrier that is trapped away from the defect gets a point charge of its own, even in a neutral cell. Where such a neutral has one pair and no spin, the defect's point charge is shifted by the dipole of the ions' moves. With a distant carrier the correction is rough, and can be off by more than the error stated below.", "known_error": "In our tests, mostly on vacancies, H and main-group guests in oxides and nitrides, a site's thermodynamic level in HSE06 moved by 0.05 eV in VASP at the same structures (root mean square), by 0.2 in a cell four times as large, and by 0.2 with 60% more starts, which moved a mean of six sites by 0.1. Most hardly moved, and a few by 1 eV or more. Those starts moved HSE06's vertical levels by 0.4 eV, and formation energies in both HSE06 and r²SCAN by 0.2, apart from two sites in Si₃N₄. Where we compared them, HSE06's gaps of such cells lay from about 1.5 eV under measured ones (SiO₂ and AlN) to about 1 over (Nb₂O₅), so whether a level near an edge is in a real film's gap isn't settled.", "check_against_measurements": "In HSE06, eleven vertical levels in amorphous oxides were 0.9 eV from measured absorption, photoemission and detrapping energies (root mean square), which misses our bar of 0.6, though an absorption also has the attraction that these leave out. The error in a change was 1.2 eV, against 2.1 for predicting none. HSE06's thermodynamic levels in two silicate glasses failed against redox potentials in melts: under 80% of pairs were in order, and changes were worse than predicting none. A melt compensates each charge and these cells don't, and the errors follow the defect's charge, by about 1 eV for each unit.", "warnings": ["Some of these results are doubtful; see the notes after them."], "definitions": "A level is the Fermi level at which two relaxed charges are equal in energy, whatever barrier lies between them. A vertical level keeps the atoms of its first charge, and has no attraction between electron and hole. Each method's edges are its own highest filled and lowest empty levels of the same cell with nothing added. They can be tail states, and they and the film's own traps can lie on the miscoordinated atoms that a fast quench leaves. U is the level at which a charge gains an electron less that at which it loses one. It is given only at sites where every carrier is on or beside the defect, and the spin on the Ni changes in both steps with no bond between anions made or broken, so its mean needn't be the difference of the mean levels. A carrier counts as spread if under about half of it lies in a sphere of 15 atoms' volume. So small a cell can't hold a shallow, hydrogen-like state. A state with no unpaired electron is spin-restricted. Some vertical levels' final states were also tried with two unpaired electrons, of parallel or opposed spins, and the lowest that is on or beside the defect counts. Each method has its own state of each charge, which is the lowest that it found before any correction, except that one with a spread carrier has to be 0.7 eV lower to count, and one with a carrier trapped elsewhere 0.5 eV. Charges that weren't tried can be lower, as the film itself can trap further carriers. A bond is any contact within 0.45 Å of the covalent radii's sum that no third atom bridges at over 80°. But two cations, or two anions, that have two N or O neighbours in common count as bonded only if they share a filled orbital near the gap. Formation energies have the Fermi level at the method's own valence edge, and exchange atoms with fcc Ni. They leave out what the glass itself gained, where undoing the defect shows a gain. If the Ni held all the change, its formal valence would be the charge. An atom's spin or share is that in its Voronoi cell. Where a state lists contacts between the film's cations, two that have an N or O neighbour in common appear only if they share a filled orbital near the gap. A real bond can be missing from that list.", "charges_tried": ["+2", "+1", "0"], "charges_left_out_as_too_large_for_the_cell": ["+4", "+3"], "site": "3 of 6", "place_angstrom": [1.47, 0.82, 2.62], "the_host_cells_atoms_by_number_of_bonds_in_r2scan": {"O": {"2": 72}, "Si": {"4": 36}}, "structure_before_relaxing_made_from_the_r2scan_host": {"lattice_angstrom": [[11.573, 0.278, -0.173], [0.278, 11.647, -0.398], [-0.173, -0.398, 12.012]], "positions_angstrom": {"O1": [11.55, 1.8, 0.83], "O2": [6.22, 11.76, 7.34], "O3": [9.06, 4.94, 7.55], "O4": [9.46, 1.67, 4.5], "O5": [2.82, 9.29, 10.07], "O6": [7.83, 0.16, 9.58], "O7": [5.97, 9.45, 3.18], "O8": [5.04, 8.09, 9.3], "O9": [9.36, 8.62, 0.98], "O10": [10.92, 0.62, 6.37], "O11": [7.13, 5.08, 9.16], "O12": [0.29, 8.32, 0.13], "O13": [6.18, 2.17, 6.28], "O14": [11.46, 4.52, 8.47], "O15": [6.84, 6.25, 6.73], "O16": [9.42, 6.23, 2.07], "O17": [9.95, 2.42, 8.13], "O18": [7.97, 3.73, 5.26], "O19": [4.25, 6.67, 6.3], "O20": [4.4, 7.66, 2.12], "O21": [3.64, 11.32, 11.55], "O22": [7.16, 9.54, 8.37], "O23": [1.06, 10.72, 11.32], "O24": [9.03, 8.34, 3.58], "O25": [0.81, 1.28, 8.5], "O26": [10.84, 4.31, 1.14], "O27": [2.21, 3.88, 9.85], "O28": [11.27, 8.5, 5.04], "O29": [9.69, 3.98, 3.41], "O30": [7.28, 8.12, 10.61], "O31": [9.84, 0.25, 11.17], "O32": [7.1, 7.46, 2.0], "O33": [9.38, 9.54, 9.69], "O34": [6.67, 11.41, 4.75], "O35": [1.03, 6.26, 1.43], "O36": [5.77, 2.05, 1.22], "O37": [2.91, 9.65, 0.79], "O38": [0.55, 5.64, 10.83], "O39": [10.62, 11.47, 8.32], "O40": [3.7, 2.53, 2.79], "O41": [3.81, 9.52, 7.5], "O42": [4.88, 0.26, 3.14], "O43": [10.87, 10.9, 0.81], "O44": [11.3, 9.16, 2.58], "O45": [2.97, 0.24, 9.46], "O46": [2.83, 4.79, 7.46], "O47": [3.2, 2.32, 7.94], "O48": [2.83, 7.27, -0.07], "O49": [8.33, 0.5, 6.56], "O50": [5.54, 6.06, 10.92], "O51": [5.14, 8.74, -0.09], "O52": [2.07, 9.24, 5.57], "O53": [10.55, 3.68, 5.95], "O54": [6.18, 2.53, 3.71], "O55": [4.28, 10.4, 4.9], "O56": [2.76, 7.27, 8.41], "O57": [4.34, 1.89, 10.96], "O58": [8.51, 7.28, 8.47], "O59": [1.81, 7.33, 3.75], "O60": [1.57, 6.69, 6.22], "O61": [5.64, 11.17, 9.85], "O62": [9.91, 10.68, 4.3], "O63": [0.06, 3.0, 11.02], "O64": [4.72, 4.18, 9.17], "O65": [2.75, 4.99, 2.92], "O66": [5.87, 7.0, 4.3], "O67": [11.7, 5.56, 3.37], "O68": [1.82, 3.33, 1.11], "O69": [5.49, 4.56, 5.28], "O70": [2.43, 0.01, 6.89], "O71": [6.23, 3.59, 11.29], "O72": [4.28, 4.17, 0.85], "Si73": [10.28, 3.91, 7.55], "Si74": [9.55, 11.15, 9.48], "Si75": [2.54, 10.13, 11.44], "Si76": [1.23, 6.99, 0.02], "Si77": [10.85, 9.31, 1.02], "Si78": [2.36, 0.97, 8.18], "Si79": [3.82, 8.29, 0.74], "Si80": [5.73, 7.65, 10.69], "Si81": [1.28, 7.89, 5.18], "Si82": [9.57, 0.42, 5.51], "Si83": [10.37, 9.19, 3.91], "Si84": [8.11, 8.6, 9.3], "Si85": [7.85, 5.89, 7.96], "Si86": [3.59, 8.6, 8.82], "Si87": [5.63, 6.13, 5.65], "Si88": [6.75, 11.07, 8.69], "Si89": [8.7, 7.67, 2.13], "Si90": [5.91, 4.7, 10.13], "Si91": [0.65, 4.19, 10.08], "Si92": [2.87, 6.34, 7.09], "Si93": [5.47, 10.8, 3.89], "Si94": [10.89, 1.11, 7.92], "Si95": [5.82, 7.87, 2.92], "Si96": [3.24, 10.19, 6.12], "Si97": [6.72, 0.65, 6.44], "Si98": [4.03, 0.35, 10.66], "Si99": [0.32, 3.05, 0.6], "Si100": [9.45, 3.27, 4.8], "Si101": [10.43, 5.05, 2.49], "Si102": [5.29, 3.13, 0.09], "Si103": [1.47, 5.98, 2.95], "Si104": [3.26, 3.78, 8.63], "Si105": [3.12, 3.77, 1.92], "Si106": [5.14, 1.8, 2.71], "Si107": [6.44, 3.27, 5.12], "Si108": [11.2, 0.36, 0.21], "Ni109": [1.47, 0.82, 2.62]}}, "gap_in_hse06_ev": 7.48, "gap_in_r2scan_ev": 6.37, "levels": [{"charges": "+2/+1", "above_valence_edge_in_hse06_ev": 2.27, "below_conduction_edge_in_hse06_ev": 5.21, "above_valence_edge_in_r2scan_ev": 1.51}, {"charges": "+1/0", "above_valence_edge_in_hse06_ev": 5.19, "below_conduction_edge_in_hse06_ev": 2.29, "above_valence_edge_in_r2scan_ev": 3.84}], "vertical_levels": [{"from_charge": "+2", "to_charge": "+1", "above_valence_edge_in_hse06_ev": 3.55, "below_conduction_edge_in_hse06_ev": 3.92}, {"from_charge": "+1", "to_charge": "+2", "above_valence_edge_in_hse06_ev": 0.95, "below_conduction_edge_in_hse06_ev": 6.53}, {"from_charge": "+1", "to_charge": "0", "above_valence_edge_in_hse06_ev": 7.26, "below_conduction_edge_in_hse06_ev": 0.22}, {"from_charge": "0", "to_charge": "+1", "above_valence_edge_in_hse06_ev": 2.31, "below_conduction_edge_in_hse06_ev": 5.17}], "u_by_charge_in_hse06_ev": {"+1": 2.92}, "states_in_hse06": [{"charge": "+2", "unpaired_electrons": 2, "carriers": "on or beside the defect", "lowest_of_the_charges_tried_at_fermi_levels": "below 2.27 eV", "formation_energy_in_r2scan_ev": -2.06, "correction_included_in_hse06_ev": 1.96, "bonds_of_the_added_Ni": "O at 2.01, O at 2.06, O at 2.06, O at 2.08, O at 2.18 Å", "atoms_with_most_spin": [{"atom": "Ni109", "spin": 1.78}], "unpaired_electrons_tried_in_either_method": [0, 2], "starts": {"HSE06": 1, "r²SCAN": 16}, "largest_force_ev_per_angstrom": 0.027, "relaxed_positions_of_atoms_that_moved_over_0.15_angstrom": {"O1": [11.41, 1.87, 0.86], "O3": [8.91, 4.81, 7.59], "O7": [5.69, 9.52, 2.92], "O11": [7.03, 5.19, 9.21], "O13": [6.34, 2.2, 6.28], "O18": [7.99, 3.82, 5.08], "O20": [4.41, 7.49, 2.05], "O21": [3.89, 11.12, 11.58], "O23": [1.19, 10.84, 11.54], "O26": [10.86, 4.46, 1.07], "O29": [9.84, 3.89, 3.34], "O31": [9.97, 0.18, 11.09], "O35": [1.19, 6.33, 1.43], "O37": [3.12, 9.65, 0.85], "O47": [3.27, 2.29, 8.08], "O48": [2.82, 7.32, -0.22], "O64": [4.64, 4.26, 9.29], "O67": [11.64, 5.71, 3.33], "Si79": [3.84, 8.13, 0.69], "Ni109": [4.72, -1.12, 1.51]}}, {"charge": "+1", "unpaired_electrons": 1, "carriers": "on or beside the defect", "lowest_of_the_charges_tried_at_fermi_levels": "above 2.27 eV and below 5.19 eV", "formation_energy_in_r2scan_ev": -0.55, "correction_included_in_hse06_ev": 0.56, "bonds_of_the_added_Ni": "O at 2.06, O at 2.08, O at 2.21 Å", "atoms_with_most_spin": [{"atom": "Ni109", "spin": 0.96}], "unpaired_electrons_tried_in_either_method": [1, 3], "starts": {"HSE06": 1, "r²SCAN": 20}, "largest_force_ev_per_angstrom": 0.033, "relaxed_positions_of_atoms_that_moved_over_0.15_angstrom": {"O13": [6.34, 2.22, 6.31], "O18": [8.01, 3.82, 5.14], "O21": [3.79, 11.15, 11.55], "O23": [1.12, 10.85, 11.39], "O29": [9.82, 3.88, 3.36], "Ni109": [4.99, -1.06, 1.43]}}, {"charge": "0", "unpaired_electrons": 0, "carriers": "on or beside the defect", "lowest_of_the_charges_tried_at_fermi_levels": "above 5.19 eV", "formation_energy_in_r2scan_ev": 3.29, "bonds_of_the_added_Ni": "O at 1.76, O at 2.02, Si at 2.21 Å", "other_minima": [{"uncorrected_energy_over_this_in_hse06_ev": 0.57, "unpaired_electrons": 2}], "unpaired_electrons_tried_in_either_method": [0, 2], "starts": {"HSE06": 2, "r²SCAN": 23}, "largest_force_ev_per_angstrom": 0.022, "relaxed_positions_of_atoms_that_moved_over_0.15_angstrom": {"O5": [2.59, 9.23, 10.11], "O7": [6.15, 9.35, 3.42], "O8": [4.95, 8.49, 9.32], "O10": [10.68, 0.5, 6.41], "O11": [7.13, 5.2, 9.04], "O25": [0.82, 1.22, 8.33], "O28": [11.13, 8.36, 5.01], "O34": [5.94, 11.66, 4.64], "O36": [6.09, 2.61, 1.13], "O37": [3.03, 9.81, 0.87], "O40": [3.97, 2.63, 2.72], "O41": [3.37, 9.43, 7.5], "O42": [5.47, 0.43, 2.45], "O46": [2.69, 4.79, 7.32], "O48": [2.83, 7.42, -0.01], "O49": [8.03, 0.21, 6.23], "O50": [5.32, 6.23, 10.56], "O52": [1.71, 9.42, 5.48], "O54": [6.4, 2.63, 3.7], "O55": [4.15, 9.89, 4.94], "O56": [2.89, 7.1, 8.58], "O60": [1.59, 6.92, 6.37], "O62": [9.94, 10.65, 4.16], "O63": [0.21, 2.97, 11.09], "O64": [4.72, 4.23, 8.88], "O68": [1.83, 3.2, 1.29], "O70": [2.54, 0.02, 6.77], "O71": [6.1, 3.84, 11.09], "O72": [4.14, 4.31, 0.73], "Si80": [5.66, 7.79, 10.58], "Si82": [9.43, 0.33, 5.42], "Si86": [3.42, 8.59, 8.87], "Si90": [5.81, 4.86, 9.88], "Si93": [5.11, 10.56, 3.77], "Si96": [3.04, 10.1, 6.06], "Si97": [6.45, 0.61, 6.28], "Si102": [5.27, 3.38, 0.0], "Si104": [3.23, 3.8, 8.46], "Si106": [5.48, 2.02, 2.53], "Ni109": [4.05, -0.57, 2.16]}}], "notes_on_the_results": {"warnings": ["HSE06 often shares a hole between two O in silica, as at five of our six sites of Al there, where spin resonance finds it on one."]}}